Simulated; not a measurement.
{"formula": "PuTa4S8", "space_group": "C2/m", "property": "relaxed structure and formation energy", "method": {"name": "r²SCAN", "program": "dft", "known_error": "On compounds of Pa to Cm in our tests, with or without rVV10, it missed over 50 measured formation enthalpies by 0.07 to 0.08 eV per atom and 147 volumes by 2.2% on average."}, "notes": ["A learned potential took the relaxation's first steps, and DFT finished it. No distortion of lower symmetry was looked for, except any that an order of spins or orbitals brings, so the crystal may be unstable against one.", "The values with spin–orbit coupling rest on a further run, with no atom moved and the spins started along c. All the others leave it out. With Pa to Cm we haven't tested the coupling's effect on the formation energy against measurement, and it can differ much between functionals and between programs.", "The hull is built from a list of measured and predicted phases of these elements, in the same method. Most of those were relaxed by a learned potential and then loosely by DFT, which in a few left the potential's cell as it was.", "In our tests the cohesive energies of 22 transition metals missed by 0.4 eV per atom on average, and a compound carries its elements' errors in proportion.", "In our tests the cohesive energies of Th to Cm missed by up to 1 eV per atom.", "The density takes Pu's mass number as 244.", "A label such as Ta1 counts that element's sites, in the structure's order.", "Our list of phases has no other structure of this formula, so none was compared.", "A partly filled 5f shell has several states in r²SCAN, and a calculation can end in one that is up to 0.1 eV per atom above the lowest, with another gap and another ranking of the magnetic orders.", "The moments on plutonium are the spins alone, without the orbital moment, which opposes the spin and is usually as large or larger. The real moments on plutonium, and their order, may be quite different, or they may vanish. With five 5f electrons plutonium's real moment is about 1 μB at most, and with six it is zero, so a larger spin here doesn't mean a larger real moment.", "Plutonium has no stable isotope, so this crystal is radioactive.", "r²SCAN can give a metal moments that are too large, or that the real one lacks, and can choose the wrong order."], "caution": "Some of these results are doubtful; see the notes after them.", "structure": {"cell": {"a": 11.766, "b": 6.913, "c": 8.68, "beta": 128.4}, "sites": [["Pu", "2a", 0, 0, 0], ["Ta", "4h", 0, 0.2974, 0.5], ["Ta", "4i", 0.2827, 0, 0.5134], ["S", "4i", -0.0051, 0, 0.6772], ["S", "4i", 0.4561, 0, 0.235], ["S", "8j", 0.2293, 0.2516, 0.2767]], "relaxed_in": "r²SCAN", "before_relaxation": {"source": "a calculated one from the Alexandria database", "space_group": "C2/m", "cell": {"a": 11.769, "b": 6.911, "c": 8.715, "beta": 128.86}, "sites": [["Pu", "2a", 0, 0, 0], ["Ta", "4h", 0, 0.2951, 0.5], ["Ta", "4i", 0.277, 0, 0.5103], ["S", "4i", 0.001, 0, 0.6833], ["S", "4i", 0.4576, 0, 0.2361], ["S", "8j", 0.2275, 0.2525, 0.2734]]}}, "values": {"formation_energy_eV_per_atom": -1.361, "energy_above_hull_meV_per_atom": 58, "cohesive_energy_eV_per_atom": 5.88, "band_gap_eV": 0.0, "states_at_fermi_level_per_eV_per_atom": 0.21, "unenhanced_sommerfeld_coefficient_mJ_per_K2_per_mol_of_atoms": 0.51, "density_g_per_cm3": 7.35, "volume_Å3_per_atom": 21.28, "magnetic_order": "antiferromagnetic", "kind_of_order_is_decided_in_this_method": true, "net_moment_μB_per_formula_unit": 0.0, "formation_energy_with_spin_orbit_eV_per_atom": -1.347, "band_gap_with_spin_orbit_eV": 0.0, "states_at_fermi_level_with_spin_orbit_per_eV_per_atom": 0.24, "dimensions_of_bonding": 3, "is_polar": false, "nearest_neighbours_Å": {"Ta–S": 2.42, "Pu–S": 2.77}, "neighbours": {"Pu": "6 S (2 at 2.77 and 4 at 2.83 Å)", "Ta1": "6 S (2 at 2.46, 2 at 2.52 and 2 at 2.59 Å) and 3 Ta (1 at 2.80 and 2 at 2.98 Å) [TaS₆ octahedron, angles 75 to 111°]", "Ta2": "6 S at 2.42 to 2.59 Å and 2 Ta at 2.98 Å [TaS₆ octahedron, angles 81 to 106°]", "S1": "3 Ta at 2.59 Å and 1 Pu at 2.77 Å", "S2": "3 Ta (1 at 2.42 and 2 at 2.46 Å)", "S3": "3 Ta (1 at 2.46, 1 at 2.52 and 1 at 2.57 Å) and 1 Pu at 2.83 Å"}, "shortest_distances_of_other_pairs_Å": {"Pu–Ta": 3.54}, "lowest_mixture_of_other_formulas": [{"formula": "Ta5S8", "space_group": "P6_3/mmc", "share_of_atoms": 0.5, "formation_energy_eV_per_atom": -1.24, "structure_is_by_analogy": true}, {"formula": "Ta3S5", "space_group": "P1", "share_of_atoms": 0.308, "formation_energy_eV_per_atom": -1.242, "structure_is_by_analogy": true}, {"formula": "Pu2S3", "space_group": "Pnma", "share_of_atoms": 0.192, "formation_energy_eV_per_atom": -2.167, "structure_is_by_analogy": true}], "energy_above_that_mixture_meV_per_atom": 58}, "notes_on_the_results": {"notes": ["The states at the Fermi level are averaged over about 0.1 eV. Its bands overlap so little that this average may be what gives it most of them, so they and the Sommerfeld coefficient are only rough.", "Through its 6 S, Pu shares faces with 2 Ta, and corners with 12 Ta. Through its 6 S, Ta1 shares edges with 6 Ta, and corners with 4 Pu. Through its 6 S, Ta2 shares a face with 1 Pu, edges with 6 Ta, and corners with 2 Pu.", "The formation energy is relative to distorted δ-Pu (not its usual form, antiferromagnetic in r²SCAN, unlike the real metal), bcc Ta and orthorhombic S₈.", "Any gap is under 0.05 eV, as the valence and conduction bands touch or nearly do. They are at most 0.01 eV apart. r²SCAN puts the filled 5f levels of plutonium too high and the empty ones too low, which can close a gap.", "With spin–orbit coupling any gap is at most 0.01 eV."]}, "run_times": {"relaxation_and_ground_state": ["The learned potential PET-OMat, first guess at the structure, which DFT may not use (13 atoms): 8 s on 4 vCPUs (AMD EPYC).", "r²SCAN single point (13 atoms, 45 k-points, spin-polarised): 2.1 min on 4 vCPUs (Intel Xeon).", "r²SCAN single point, 11 runs (spin-polarised): from 24 s (13 atoms, 180 k-points, light settings) to 2.4 min (13 atoms, 336 k-points) on 16 vCPUs (Intel Xeon), summing to 14 min.", "r²SCAN relaxation (13 atoms, 144 k-points, spin-polarised, 8 steps): 4.2 min on 16 vCPUs (Intel Xeon).", "r²SCAN single point with band energies, 3 runs (26 atoms, 180 k-points, spin-polarised): from 3.9 min (bands at 133 k-points) to 4.4 min (bands at 42 k-points) on 16 vCPUs (Intel Xeon), summing to 12 min.", "r²SCAN single point with density of states (26 atoms, 42 k-points, 336-point k-mesh for the density of states, spin-polarised): 98 s on 16 vCPUs (Intel Xeon).", "r²SCAN+SOC single point with density of states (26 atoms, 42 k-points, 336-point k-mesh for the density of states): 25 min on 16 vCPUs (Intel Xeon).", "r²SCAN+SOC single point with band energies (26 atoms, 42 k-points, bands at 12 k-points): 11 min on 16 vCPUs (Intel Xeon).", "Together these used 18 vCPU-hours."]}}